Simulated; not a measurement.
{"formula": "Hf2VIr3", "space_group": "R-3m", "property": "Bader charges", "method": {"name": "r²SCAN, with Bader's analysis of the density", "program": "our DFT code", "known_error": "In our tests on over 100 crystals, our DFT code's and VASP's mean charges of an element differed by 0.01 e in the median, and by about 0.3 e at most, in perchlorates, where our DFT code's match a calculation with all the electrons."}, "notes": ["A Bader charge is not an oxidation state: in a salt it's usually smaller, and in an alloy it also counts how the atoms share the space.", "Our own script averages the atoms' charges, and gives any maximum of the density on a bond between two like atoms of a non-metal or metalloid to those atoms.", "Electrons between the atoms, as in an electride, count as an atom's unless the density has a maximum there.", "The values leave out spin–orbit coupling."], "structure": {"cell": {"a": 5.335, "c": 11.905}, "sites": [["Hf", "6c", 0, 0, 0.3715], ["V", "3a", 0, 0, 0], ["Ir", "9d", 0.5, 0, 0.5]], "relaxed_in": "r²SCAN", "starting_structure": "a calculated one, made by putting other elements into a structure from the Materials Project or the Crystallography Open Database and relaxing it with the learned potential PET-OMat"}, "values": {"mean_charges_e": {"Hf": 1.71, "V": 1.05, "Ir": -1.49}, "mean_basin_volumes_Å3": {"Hf": 13.4, "V": 9.8, "Ir": 20.4}}, "ground_state": {"method": "r²SCAN", "program": "our DFT code", "energy_above_hull_meV_per_atom": 37, "magnetic_order": "none"}, "run_times": {"this_property": ["Our DFT code, r²SCAN single point with Bader charges (6 atoms, 10×10×10 k-mesh): 24 s on 4 vCPUs (AMD EPYC)."]}}